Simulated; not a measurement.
{"formula": "LaCu2Au10", "space_group": "Fmmm", "property": "plasma frequency and Fermi velocity", "method": {"name": "r²SCAN", "program": "The DFT code and BoltzTraP2 26.3.1", "known_error": "In our tests on 28 metals, its plasma frequencies missed the measured ones by 13% in the median and were mostly too high, most of all in the magnets Fe and FeSn, at 1.7 and 2.6 times the measured."}, "notes": ["BoltzTraP2 interpolated the bands from 1057 irreducible k-points. The sums over the Fermi surface are at 300 K, without spin–orbit coupling. The plasma frequency is Drude's, unscreened. All electrons are taken to have one mean free path λ, which isn't calculated. Correlations that make electrons heavier are left out."], "values": {"plasma_frequency_eV": 4.48, "rms_fermi_velocity_1e5_m_per_s": 6.72, "resistivity_times_mean_free_path_1e-16_ohm_m2": 17.6, "lowest_plasma_frequency_eV": 4.0, "highest_plasma_frequency_eV": 4.92, "resistivity_times_mean_free_path_along_best_axis_1e-16_ohm_m2": 15.4, "resistivity_times_mean_free_path_along_worst_axis_1e-16_ohm_m2": 20.7}, "structure": {"cell": {"a": 5.433, "b": 13.031, "c": 13.404}, "sites": [["La", "4a", 0, 0, 0], ["Cu", "8e", 0.25, 0.25, 0], ["Au", "8d", 0.25, 0, 0.25], ["Au", "16m", 0, 0.1123, 0.3962], ["Au", "16m", 0, 0.1787, 0.1628]], "relaxed_in": "r²SCAN", "starting_structure": "a calculated one from the Alexandria database"}, "ground_state": {"method": "r²SCAN", "program": "dft", "energy_above_hull_meV_per_atom": 9, "magnetic_order": "none"}, "notes_on_the_results": {"notes": ["The plasma frequency is 4.92 eV along b, 4.47 along c and 4.00 along a, with a root mean square of 4.48. On their own k-mesh, these sums have 0.31 states per eV and atom at the Fermi level.", "The resistivity times λ is 15.4 × 10⁻¹⁶ Ω m² along b, 17.5 along c and 20.7 along a, with a harmonic mean of 17.6."]}, "run_times": {"this_property": ["r²SCAN single point with band energies, 8 runs (13 atoms, 180 k-points): from 12 s (bands at 69 k-points) to 45 s (bands at 320 k-points) on 16 vCPUs, summing to 4.3 min.", "BoltzTraP2, band interpolation and Boltzmann transport, 4 runs (13 atoms, 5 bands): from 5 s (69 irreducible k-points) to 12 s (1,057 irreducible k-points) on 4 vCPUs (AMD EPYC), summing to 32 s.", "Together these used 71 vCPU-minutes."]}}